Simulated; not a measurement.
{"formula": "CaYAgTe3", "space_group": "Pnma", "property": "Bader charges", "method": {"name": "r²SCAN+rVV10, with Bader's analysis of the density", "program": "our DFT code", "known_error": "In our tests on over 100 crystals, our DFT code's and VASP's mean charges of an element differed by 0.01 e in the median, and by about 0.3 e at most, in perchlorates, where our DFT code's match a calculation with all the electrons."}, "notes": ["Sites are numbered by element in the order of the structure's list, and are given only where an element's atoms differ by 0.05 e or more.", "A Bader charge is not an oxidation state: in a salt it's usually smaller, and in an alloy it also counts how the atoms share the space.", "Our own script averages the atoms' charges, and gives any maximum of the density on a bond between two like atoms of a non-metal or metalloid to those atoms.", "The values leave out spin–orbit coupling.", "The remaining notes are on the crystal's structure and ground state.", "r²SCAN+rVV10 puts Cu's and Ag's filled d levels too high, so such a compound's gap is typically 0.6 to 1.1 eV too narrow, and can close.", "With spin–orbit coupling a gap in r²SCAN+rVV10 is usually too narrow, so it needn't be nearer the real one than the gap without."], "caution": "The crystal's structure or ground state is in some doubt; see the notes after the results.", "structure": {"cell": {"a": 14.267, "b": 4.287, "c": 11.607}, "sites": [["Ag", "4c", 0.0043, 0.25, 0.0838], ["Ca", "4c", 0.2826, 0.25, 0.554], ["Y", "4c", 0.4919, 0.25, 0.826], ["Te", "4c", 0.1257, 0.25, 0.8797], ["Te", "4c", 0.1482, 0.25, 0.2485], ["Te", "4c", 0.3848, 0.25, 0.0592]], "relaxed_in": "r²SCAN+rVV10", "starting_structure": "a calculated one from the Open Quantum Materials Database"}, "values": {"mean_charges_e": {"Ag": -0.02, "Ca": 1.49, "Y": 1.85, "Te": -1.11}, "charges_of_unlike_sites_e": {"Te1": -0.87, "Te2": -1.13, "Te3": -1.32}, "mean_basin_volumes_Å3": {"Ag": 21.0, "Ca": 15.2, "Y": 16.1, "Te": 41.7}}, "ground_state": {"method": "r²SCAN+rVV10", "program": "our DFT code", "energy_above_hull_meV_per_atom": 1, "magnetic_order": "none"}, "notes_on_the_results": {"notes": ["The remaining notes are on the crystal's structure and ground state.", "The ground state's band edges weren't searched for again with spin–orbit coupling, so its gap with that may be too wide."]}, "run_times": {"this_property": ["Our DFT code, r²SCAN+rVV10 single point with Bader charges (24 atoms, 56 k-points): 46 s on 16 vCPUs (Intel Xeon)."]}}